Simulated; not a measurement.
{"formula": "La4NiO8", "space_group": "Cmmm", "property": "Raman spectrum", "method": {"name": "harmonic modes at Γ, from force constants and Born charges by perturbation theory in r²SCAN+U, and Raman tensors by perturbation theory in r²SCAN, with Placzek's formula for a powder's areas at 532 nm and 300 K, off resonance", "program": "The DFT code, with our own scripts for the modes, their symmetries and their areas", "known_error": "In our tests on 40 insulators, half of 110 measured Raman lines were met within 1.4%, and nine in ten within 7%; none of those crystals had an imaginary mode at Γ."}, "notes": ["Strongest means of largest area. Widths aren't calculated, and a narrow line may stand taller.", "A mode whose frequency is imaginary or zero has no Raman strength.", "Only a few kinds of bond are examined in naming a mode's motion, so it may also stretch others.", "A negative frequency is an imaginary one.", "The remaining notes are on the crystal's structure and ground state.", "In a compound of low-spin Fe, Co or Ni without moments, the gap in r²SCAN+U can be too wide as well as too narrow."], "caution": "Some of these results are doubtful; see the notes after them.", "values": {"lines_allowed_by_symmetry": 18, "strongest_line_cm-1": null, "strongest_line_percent_of_area": null, "strongest_line_efficiency_1e-9_per_cm_per_sr": null, "total_efficiency_1e-9_per_cm_per_sr": null, "lines": [{"frequency_cm-1": -130, "symmetry": "B3g", "area_percent_of_strongest": null, "kinetic_energy_and_motion": "O 73%, La 27%"}, {"frequency_cm-1": 70, "symmetry": "B1g", "area_percent_of_strongest": null, "kinetic_energy_and_motion": "La 95%"}, {"frequency_cm-1": 113, "symmetry": "B3g", "area_percent_of_strongest": null, "kinetic_energy_and_motion": "La 78%, O 22%"}, {"frequency_cm-1": 138, "symmetry": "B1g", "area_percent_of_strongest": null, "kinetic_energy_and_motion": "La 93%"}, {"frequency_cm-1": 151, "symmetry": "B3g", "area_percent_of_strongest": null, "kinetic_energy_and_motion": "La 94%"}, {"frequency_cm-1": 165, "symmetry": "Ag", "area_percent_of_strongest": null, "kinetic_energy_and_motion": "La 98%"}, {"frequency_cm-1": 225, "symmetry": "B1g", "area_percent_of_strongest": null, "kinetic_energy_and_motion": "O 98%; turns NiO₆ groups"}, {"frequency_cm-1": 230, "symmetry": "Ag", "area_percent_of_strongest": null, "kinetic_energy_and_motion": "La 96%"}, {"frequency_cm-1": 236, "symmetry": "B2g", "area_percent_of_strongest": null, "kinetic_energy_and_motion": "O 100%; turns NiO₆ groups"}, {"frequency_cm-1": 237, "symmetry": "B3g", "area_percent_of_strongest": null, "kinetic_energy_and_motion": "O 100%; turns NiO₆ groups"}, {"frequency_cm-1": 296, "symmetry": "B1g", "area_percent_of_strongest": null, "kinetic_energy_and_motion": "O 90%"}, {"frequency_cm-1": 376, "symmetry": "B3g", "area_percent_of_strongest": null, "kinetic_energy_and_motion": "O 100%; bends NiO₆ groups"}, {"frequency_cm-1": 382, "symmetry": "B1g", "area_percent_of_strongest": null, "kinetic_energy_and_motion": "O 100%; bends NiO₆ groups"}, {"frequency_cm-1": 393, "symmetry": "Ag", "area_percent_of_strongest": null, "kinetic_energy_and_motion": "O 96%; stretches La–O"}, {"frequency_cm-1": 425, "symmetry": "Ag", "area_percent_of_strongest": null, "kinetic_energy_and_motion": "O 99%"}, {"frequency_cm-1": 540, "symmetry": "Ag", "area_percent_of_strongest": null, "kinetic_energy_and_motion": "O 100%; bends NiO₆ groups"}, {"frequency_cm-1": 556, "symmetry": "B2g", "area_percent_of_strongest": null, "kinetic_energy_and_motion": "O 100%; stretches Ni–O antisymmetrically"}, {"frequency_cm-1": 648, "symmetry": "Ag", "area_percent_of_strongest": null, "kinetic_energy_and_motion": "O 100%; stretches Ni–O"}], "optical_modes_by_where_symmetry_allows_them": {"Raman": "6Ag + 5B1g + 2B2g + 5B3g", "infrared": "6B1u + 5B2u + 6B3u", "neither Raman nor infrared": "Au"}, "mean_electronic_permittivity": 5.76}, "structure": {"cell": {"a": 5.307, "b": 12.716, "c": 5.315}, "sites": [["La", "4i", 0, 0.3674, 0], ["La", "4j", 0, 0.1336, 0.5], ["Ni", "2a", 0, 0, 0], ["O", "4i", 0, 0.157, 0], ["O", "4j", 0, 0.3123, 0.5], ["O", "8o", 0.2484, 0, 0.2373]], "relaxed_in": "r²SCAN+U (U = 2.4 eV on Ni)", "starting_structure": "a calculated one from the Alexandria database"}, "ground_state": {"method": "r²SCAN+U", "program": "dft", "energy_above_hull_meV_per_atom": 81, "magnetic_order": "none"}, "notes_on_the_results": {"notes": ["By the unsettled areas, the line of largest area above 50 cm⁻¹, at 393 cm⁻¹ and of symmetry Ag, has an efficiency of 8258 × 10⁻⁹ per cm and steradian, and 43% of the area of all the lines above 50 cm⁻¹. Together, they have 18998 × 10⁻⁹ per cm and steradian.", "The line at 425 cm⁻¹ is 68% as strong as the strongest, so the calculation's error could make them change places.", "No strongest line or area counts as a value, since the structure is unstable as calculated.", "In the vibration at 393 cm⁻¹, with the largest move of an atom taken as 0.1 Å, the first-order changes of length include −0.02 to +0.10 Å for Ni–O (1.82 to 2.00 Å long, and changing most at 2.00) and −0.10 to +0.10 Å for La–O (2.27 to 2.68 Å long, and changing most at 2.68).", "For the three strongest lines by the unsettled areas, the sites with at least 15% of the kinetic energy are: O1 (50%) and O2 (36%) in the Ag line at 393 cm⁻¹; O2 (53%) and O1 (45%) in the Ag line at 425 cm⁻¹; O3 (98%) in the Ag line at 648 cm⁻¹. An element's sites are numbered in the structure's order.", "With a least direct gap of only 1.05 eV in r²SCAN, the Raman strengths are rough, and in our test a gap of 1.2 eV gave ZnO the wrong strongest line. They grow fast as a gap narrows, so any error in the gap shows in them, and a laser of 2.33 eV that is near the real gap, or above it, gives other strengths, by resonance.", "An imaginary frequency means that in r²SCAN+U the crystal would distort along that vibration. Moving the atoms along the vibration at 130i cm⁻¹ would lower the space group to C2/m.", "An imaginary mode, B1u at 47i cm⁻¹, isn't Raman-active, and so isn't among the lines.", "Its harmonic spectrum, by frozen waves, has a mode of 130i cm⁻¹ at Γ, so the crystal may distort at 0 K, and all of this is for the undistorted structure."]}, "run_times": {"this_property": ["r²SCAN+U DFPT Γ-point phonons, permittivity and Born charges with their ground state (13 atoms, 120 k-points, 480-point k-mesh for the field's response in a reduced basis, 800-point k-mesh for the sum of the electric susceptibility): 3.4 min on one H100 GPU.", "r²SCAN DFPT Raman tensors and χ⁽²⁾ with their ground state (13 atoms, 5×5×5 k-mesh, 8×8×8 k-mesh for the density and further k-points of its own for the field's response): 6.1 min on 16 vCPUs (Intel Xeon).", "r²SCAN single point, 2 runs (13 atoms): 9 s (75 k-points) and 14 s (200 k-points) on 4 vCPUs (AMD EPYC).", "r²SCAN single point with band energies (13 atoms, 200 k-points, bands at 63 k-points): 12 s on 16 vCPUs (Intel Xeon).", "r²SCAN single point with band energies (13 atoms, 200 k-points, bands at 14 k-points): 20 s on 4 vCPUs (Intel Xeon).", "Together these used 1.7 vCPU-hours and 3.4 min of an H100."]}}